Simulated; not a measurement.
{"material": "amorphous Al₄₈Y₃₇Hf₁₅ oxide", "family": "amorphous high-κ oxides", "design": {"base": "Al", "second": "Y", "second_percent": 37, "third": "Hf", "third_percent": 15, "fourth": null, "fourth_percent": 0, "nitrogen": 0}, "nominal_atomic_percent": {"Al": 18.64, "Hf": 5.83, "O": 61.17, "Y": 14.37}, "method": "One cell of this glass, which learned potentials quenched from the melt and DFT then relaxed. One cell's values scatter about the glass's. Springs kept the hot anions from pairing. So fast a quench leaves more disorder than a real glass has, and the composition may really crystallise or unmix. VASP then calculated the cells in r²SCAN+rVV10 at one k-point, without spin. A cell counts as relaxed if no force is over 0.15 eV/Å. A learned potential proposes how the ions follow a strain or a field, and directions in which it slides are pinned. That can leave one cell's modulus a fifth too high. The moduli are Voigt's averages, an upper bound. Neighbours are counted within 1.32 times the cation's usual distance to its three nearest anions, and their means are over the cations. The mean bond length averages each kind of bond's median. The formation energy is from the elements' crystals and molecules, whose runs had their own cutoff and k-meshes, with no correction. The electrons' responses are plain r²SCAN's. The spectrum is of independent electrons on a finer mesh, with the empty bands raised by HSE06's shift. Tauc's line is fitted where α is 30,000 to 200,000 per cm, and no gap is given where it ends well below the cells' lowest transitions. The index is at 633 nm, from ε∞ in a finite field, with that spectrum's dispersion.", "check_against_measurements": {"summary": "Against measurements on dense films and bulk glasses of oxides and oxynitrides, this method's mean error, and its root-mean-square error in a change, were: density 1% low and 5% (45 cases); Young's modulus 18% low and 21% (29 cases); index 1% high and 3% (34 cases); dielectric constant κ 3% low and 37% (76 cases); Tauc gap 13% low and 23% (31 cases, and 1 with no value). Over amorphous materials of all sorts, they were 1% high and 2% for 50 bond lengths, and 1% high and 13% for 53 coordination numbers. No formation energy or thermal conductivity was compared.", "properties": {"density": {"bar": "met", "least_change_taken_as_resolved": "12%"}, "Young's modulus": {"bar": "missed, with an error in a change of 21% (23% among films), against a bar of 11% and 64% for predicting no change", "least_change_taken_as_resolved": "26%"}, "refractive index": {"bar": "missed, with an error in a change of 4.1% among films, against a bar of 3.5% and 19% for predicting no change", "least_change_taken_as_resolved": "7%"}, "dielectric constant κ": {"bar": "missed, with an error in a change of 37% (45% among films), against a bar of 15% and 90% for predicting no change", "least_change_taken_as_resolved": "57%"}, "Tauc gap": {"bar": "missed, with an error in a change of 23%, against a bar of 9% and 39% for predicting no change", "least_change_taken_as_resolved": "26%"}, "mean bond length": {"bar": "missed, with an error in a change of 2.7% among films, against a bar of 2% and 22% for predicting no change", "least_change_taken_as_resolved": "4%"}, "mean coordination number": {"bar": "missed, with an error in a change of 13% (15% among films), against a bar of 10% and 69% for predicting no change", "least_change_taken_as_resolved": "17%"}}}, "atoms_in_the_cell": {"Al": 18, "Hf": 6, "O": 60, "Y": 14}, "density_g_per_cm3": 5.239, "youngs_modulus_gpa": 117.568, "mean_coordination": 5.711, "mean_bond_length_angstrom": 2.093, "formation_energy_ev_per_atom": -3.567, "static_dielectric_constant": 16.817, "refractive_index": 1.88, "tauc_gap_ev": 5.973, "bulk_modulus_gpa": 112.258, "shear_modulus_gpa": 44.35, "electronic_dielectric_constant": 3.457, "hse06_gap_between_levels_at_gamma_ev": 5.644, "failures": [], "structure_from_the_learned_potential": {"cubic_cell_side_angstrom": 10.615, "positions_angstrom": {"Al": [[2.229, 6.09, 4.115], [3.163, 9.072, 3.174], [9.784, 6.895, 0.005], [0.167, 8.133, 4.915], [1.224, 3.653, 2.521], [7.434, 2.159, 4.797], [5.893, 2.396, 7.489], [0.213, 8.697, 1.88], [7.281, 7.83, 8.765], [7.272, 4.927, 4.608], [4.463, 4.695, 6.252], [2.519, 3.081, 5.441], [7.521, 2.337, 10.432], [9.552, 2.22, 2.722], [8.157, 7.623, 3.075], [10.601, 4.364, 9.106], [2.839, 5.096, 8.252], [7.942, 8.144, 6.241]], "Hf": [[9.916, 9.484, 7.949], [8.139, 9.658, 0.293], [4.494, 0.637, 5.394], [4.814, 3.39, 0.026], [10.461, 1.385, 10.594], [2.475, 5.543, 0.574]], "O": [[6.094, 2.221, 9.273], [4.091, 10.244, 0.644], [4.267, 4.944, 1.497], [0.638, 2.972, 5.591], [7.379, 6.794, 7.235], [1.414, 9.322, 5.168], [2.836, 3.659, 7.225], [3.394, 9.713, 8.465], [10.521, 0.459, 6.882], [0.49, 1.547, 2.215], [0.487, 2.622, 9.021], [2.414, 2.783, 3.539], [7.022, 3.555, 3.46], [3.106, 4.814, 4.904], [1.72, 5.437, 2.574], [9.012, 1.495, 4.202], [6.131, 1.031, 4.208], [8.894, 6.996, 1.501], [7.249, 1.723, 6.573], [4.532, 2.893, 5.403], [4.56, 9.267, 5.727], [1.018, 8.611, 8.332], [6.408, 8.901, 9.923], [1.747, 3.493, 0.852], [9.965, 8.378, 3.391], [6.782, 3.881, 0.402], [9.001, 8.107, 9.556], [3.613, 6.231, 7.133], [8.542, 2.948, 9.124], [7.375, 8.307, 4.627], [10.103, 3.898, 2.991], [7.761, 9.245, 7.613], [1.51, 0.461, 10.245], [9.263, 0.299, 9.387], [8.88, 2.377, 1.101], [9.809, 4.651, 7.562], [3.801, 4.795, 9.672], [0.715, 7.472, 0.604], [3.632, 1.937, 9.92], [4.805, 8.606, 2.6], [9.962, 9.998, 1.056], [9.685, 8.265, 6.253], [3.119, 7.554, 4.127], [7.387, 9.061, 2.015], [6.982, 0.689, 0.459], [6.62, 6.438, 2.648], [8.158, 3.815, 5.676], [3.583, 0.163, 3.523], [4.736, 2.223, 1.737], [6.829, 6.415, 9.801], [1.827, 9.348, 2.086], [2.551, 1.254, 5.897], [5.7, 4.147, 7.473], [9.558, 5.189, 10.303], [5.637, 5.403, 5.037], [1.418, 5.416, 9.254], [3.46, 7.24, 0.228], [8.598, 5.985, 4.11], [0.866, 6.536, 5.114], [4.685, 1.128, 7.402]], "Y": [[9.364, 2.303, 7.239], [2.787, 8.394, 6.814], [10.122, 4.83, 5.349], [0.742, 0.778, 4.776], [2.73, 1.223, 1.464], [7.553, 4.906, 8.461], [4.689, 3.727, 3.326], [5.368, 7.534, 4.416], [5.552, 7.234, 0.858], [8.249, 4.872, 1.752], [5.697, 0.037, 2.269], [2.298, 8.979, 10.256], [2.398, 1.491, 8.219], [5.143, 0.1, 9.409]]}}, "structure_relaxed_by_dft": {"cubic_cell_side_angstrom": 10.604, "positions_angstrom": {"Al": [[2.227, 6.085, 4.128], [3.146, 9.064, 3.202], [9.775, 6.88, 10.599], [0.162, 8.131, 4.907], [1.228, 3.668, 2.52], [7.431, 2.165, 4.791], [5.894, 2.387, 7.489], [0.215, 8.674, 1.88], [7.273, 7.819, 8.755], [7.267, 4.933, 4.588], [4.456, 4.68, 6.244], [2.512, 3.073, 5.434], [7.507, 2.333, 10.418], [9.541, 2.215, 2.713], [8.151, 7.621, 3.072], [10.599, 4.36, 9.096], [2.845, 5.091, 8.243], [7.92, 8.164, 6.231]], "Hf": [[9.898, 9.471, 7.942], [8.122, 9.633, 0.285], [4.498, 0.645, 5.382], [4.802, 3.385, 0.026], [10.441, 1.373, 10.591], [2.463, 5.551, 0.576]], "O": [[6.075, 2.215, 9.272], [4.087, 10.23, 0.645], [4.263, 4.956, 1.498], [0.638, 2.97, 5.595], [7.364, 6.802, 7.218], [1.425, 9.316, 5.126], [2.84, 3.655, 7.219], [3.376, 9.724, 8.45], [10.529, 0.457, 6.879], [0.482, 1.526, 2.198], [0.475, 2.62, 9.022], [2.395, 2.773, 3.536], [7.029, 3.548, 3.452], [3.089, 4.8, 4.905], [1.717, 5.445, 2.581], [9.016, 1.499, 4.205], [6.132, 1.04, 4.197], [8.88, 7.001, 1.485], [7.241, 1.722, 6.561], [4.518, 2.883, 5.385], [4.559, 9.258, 5.722], [1.012, 8.598, 8.318], [6.393, 8.881, 9.912], [1.762, 3.498, 0.854], [9.945, 8.366, 3.385], [6.77, 3.87, 0.413], [8.995, 8.089, 9.532], [3.614, 6.224, 7.119], [8.51, 2.936, 9.097], [7.364, 8.317, 4.614], [10.099, 3.889, 2.983], [7.745, 9.25, 7.617], [1.51, 0.464, 10.239], [9.248, 0.284, 9.379], [8.869, 2.374, 1.093], [9.802, 4.653, 7.555], [3.799, 4.804, 9.666], [0.722, 7.446, 0.605], [3.623, 1.931, 9.905], [4.784, 8.592, 2.609], [9.952, 9.96, 1.044], [9.666, 8.28, 6.238], [3.121, 7.542, 4.151], [7.372, 9.043, 2.012], [6.987, 0.685, 0.453], [6.616, 6.418, 2.666], [8.144, 3.818, 5.669], [3.581, 0.169, 3.52], [4.733, 2.219, 1.736], [6.84, 6.401, 9.798], [1.826, 9.33, 2.091], [2.552, 1.25, 5.887], [5.688, 4.135, 7.463], [9.554, 5.17, 10.295], [5.627, 5.383, 5.025], [1.422, 5.414, 9.243], [3.461, 7.239, 0.222], [8.6, 5.99, 4.106], [0.862, 6.538, 5.124], [4.684, 1.123, 7.389]], "Y": [[9.357, 2.296, 7.223], [2.784, 8.382, 6.803], [10.108, 4.829, 5.353], [0.745, 0.787, 4.756], [2.73, 1.226, 1.467], [7.55, 4.901, 8.44], [4.693, 3.725, 3.316], [5.364, 7.518, 4.418], [5.543, 7.201, 0.869], [8.243, 4.866, 1.741], [5.689, 0.029, 2.262], [2.298, 8.974, 10.25], [2.387, 1.469, 8.206], [5.136, 0.097, 9.398]]}}, "run_times": ["melt and quench on the learned potential PET-MAD-S 1.6 (with VASP's single points, to correct its pressure), 6 runs (98 to 103 atoms): 5,166 to 5,894 s each on 4 vCPUs (AMD EPYC).", "r²SCAN+rVV10 relaxation in VASP, 6 runs (98 to 103 atoms): 209 to 629 s each on 16 vCPUs (AMD EPYC, Intel Xeon).", "r²SCAN response to a field in VASP, 4 runs (98 to 103 atoms): 792 to 2,209 s each on 16 vCPUs (AMD EPYC, Intel Xeon).", "r²SCAN+rVV10 force constants in VASP, 4 runs (98 to 103 atoms): 320 to 910 s each on 16 vCPUs (AMD EPYC, Intel Xeon).", "r²SCAN+rVV10 elastic constants in VASP, 6 runs (98 to 103 atoms): 782 to 2,057 s each on 16 vCPUs (AMD EPYC, Intel Xeon).", "HSE06 levels in VASP, 4 runs (98 to 103 atoms): 120 to 396 s each on 16 vCPUs (AMD EPYC, Intel Xeon).", "r²SCAN optical spectrum in VASP, 4 runs (98 to 103 atoms): 516 to 937 s each on 16 vCPUs (AMD EPYC, Intel Xeon)."]}